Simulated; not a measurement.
{"formula": "LaInOSe2", "space_group": "P4/nmm", "property": "elastic stiffness", "method": {"name": "r²SCAN, from the stresses under small strains with the atoms relaxed, at 0 K", "program": "dft", "known_error": "In our tests of r²SCAN on semiconductors and insulators without moments, the bulk modulus was typically 6% from the measured one (167 crystals), and the shear modulus 4%, mostly too high (57)."}, "notes": ["The remaining notes are on the crystal's structure and ground state.", "The gap in r²SCAN is typically 20 to 30% too narrow, by our tests."], "caution": "Some of these results are doubtful; see the notes after them.", "structure": {"origin_choice": 2, "cell": {"a": 4.134, "c": 13.49}, "sites": [["La", "2c", 0.25, 0.25, 0.0901], ["In", "2c", 0.25, 0.25, 0.6085], ["O", "2a", 0.75, 0.25, 0], ["Se", "2c", 0.25, 0.25, 0.4129], ["Se", "2c", 0.25, 0.25, 0.7944]], "relaxed_in": "r²SCAN", "starting_structure": "a calculated one, made by putting other elements into a structure from the Materials Project or the Crystallography Open Database and relaxing it with the learned potential PET-OMat"}, "values": {"bulk_modulus_GPa": null, "shear_modulus_GPa": null, "young_modulus_GPa": null, "poisson_ratio": null, "elastically_stable": null, "elastic_constants_GPa": null, "density_g_per_cm3": 6.16}, "ground_state": {"method": "r²SCAN", "program": "dft", "energy_above_hull_meV_per_atom": 0, "magnetic_order": "none"}, "notes_on_the_results": {"notes": ["A strain of about 1% moves atoms by up to 0.52 Å, and that cell ends about 5 meV per atom below the relaxed crystal. So the crystal is unstable, or only a small barrier keeps it from a lower structure, and there are no reliable elastic constants. Atoms of the site In move furthest, one of them roughly along a, under the strain ε₂ = +1%, ε₅ = −1.5% (x along a and y in the plane of a and b).", "A linear fit to the stresses all the same gives, in GPa, C₁₁ = 110, C₁₂ = 33.2, C₁₃ = 44.1, C₃₃ = 108, C₄₄ = 0.2, C₆₆ = 48.6 (atoms relaxed under strains of about 1%, x along a and y in the plane of a and b). Hill's mean of those gives a bulk modulus of 63.3 GPa and a shear modulus of 12.1 GPa. These numbers may be far off, and don't count as results.", "That fit includes the lower structure's stress, so its numbers aren't this crystal's."]}, "run_times": {"this_property": ["r²SCAN relaxation in a fixed cell for the elastic constants, 3 runs (10 atoms, 100 k-points): from 13 s (5 steps) to 31 s (10 steps) on 16 vCPUs (AMD EPYC), summing to 72 s.", "r²SCAN relaxation in a fixed cell for the elastic constants (10 atoms, 100 k-points, 5 steps): 35 s on 4 vCPUs (AMD EPYC).", "Together these used 22 vCPU-minutes."]}}